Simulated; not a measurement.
{"formula": "ZrIrAl", "space_group": "Amm2", "property": "orbital make-up of the electronic states", "method": {"name": "r²SCAN, with Löwdin's projections of the states", "program": "our DFT code", "known_error": "In our tests on 61 crystals, our DFT code and VASP agreed within 0.05 eV on a centre and 1 point on a share nine times in ten, but another choice of orbitals often changes a share by 10 to 60% of itself, and typically moves a centre by 0.1 eV, or by 0.3 for an early metal's d and 0.7 for a metal's p."}, "notes": ["Our DFT code projects the states on free atoms' orbitals, made orthogonal by Löwdin's method, and our own script averages over energy, so counts and shares are approximate.", "A shell's centre is the mean energy of the middle 80% of its filled states, over all its element's atoms, and its marks are the means around their 10% and 90% points. Its count includes its share of the bonds, so a formally empty shell has one too.", "Energies are from the Fermi level, and states are counted down to −12 eV, or −17 for Zr 4d and Al 3p. A shell may have gaps between its marks, so its centre is a mean and needn't be a level. Weight in a distant band can pull a mark far out, and the centre too.", "Densities of states are of both spins, and are converged to about 5%, except beside narrow peaks and in dips. Those at the Fermi level are averaged over about 0.1 eV, so beside a steep edge they take in its tail.", "The rest of the states lies in shells that aren't named, such as most elements' outer s, or in no orbital, as between the atoms. Most metals' empty p shells aren't projected on, so their neighbours' counts and shares take in part of that weight.", "These states are calculated without spin–orbit coupling, which would split Ir 5d."], "caution": "The crystal's structure or ground state is in some doubt; see the notes after the results.", "structure": {"cell": {"a": 8.22, "b": 5.362, "c": 9.195}, "sites": [["Zr", "4c", 0.1773, 0, 0], ["Zr", "4c", 0.2905, 0, 0.3359], ["Ir", "2a", 0, 0, 0.5046], ["Ir", "2b", 0.5, 0, 0.8411], ["Ir", "4d", 0, 0.2471, 0.255], ["Al", "4c", 0.2454, 0, 0.6769], ["Al", "4e", 0.5, 0.2422, 0.0838]], "relaxed_in": "r²SCAN", "starting_structure": "a calculated one from the Materials Project"}, "values": {"filled_shells": {"Zr 4d": {"electrons_per_atom": 3.0, "centre_eV": -2.27, "lower_mark_eV": -5.4, "upper_mark_eV": -0.3}, "Ir 5d": {"electrons_per_atom": 8.0, "centre_eV": -3.25, "lower_mark_eV": -5.4, "upper_mark_eV": -0.9}, "Al 3p": {"electrons_per_atom": 2.4, "centre_eV": -3.49, "lower_mark_eV": -7.1, "upper_mark_eV": -0.7}}, "states_at_the_fermi_level_per_eV_per_atom": 0.62, "mean_states_per_eV_per_atom_in_ranges_from_the_fermi_level": {"−1.5 to 0 eV": 0.77, "−0.3 to 0 eV": 0.73, "0 to 0.3 eV": 0.55, "0 to 1.5 eV": 0.56}, "shares_at_the_fermi_level_percent": {"Zr 4d": 52, "Ir 5d": 24, "Al 3p": 13, "the rest": 11}, "states_at_the_fermi_level_per_eV_per_atom_of_its_element": {"Zr 4d": 0.97, "Ir 5d": 0.44, "Al 3p": 0.25}}, "ground_state": {"method": "r²SCAN", "program": "our DFT code", "energy_above_hull_meV_per_atom": 125, "magnetic_order": "none"}, "notes_on_the_results": {"notes": ["Within 1.5 eV of the Fermi level the density of states, per eV and atom and averaged over about 0.1 eV, is highest (1.08) at −0.90 eV. Within 1.5 eV of the Fermi level it is lowest (0.34) at the upper end of that range.", "The remaining notes are on the crystal's structure and ground state.", "The crystal lies 125 meV per atom above another structure of this formula, one from Alexandria in space group Pnma."]}, "run_times": {"this_property": ["Our DFT code, r²SCAN single point with density of states (12 atoms, 320 k-points, 1,568-point k-mesh for the density of states): 94 s on 16 vCPUs (Intel Xeon)."]}}